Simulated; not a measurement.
{"film": "amorphous In–Si oxide (In:Si = 5:1)", "defect": "an oxygen vacancy", "series": "Oxygen vacancies in amorphous In–Si oxide (In:Si = 5:1), from site to site", "method": "Plane-wave PAW DFT in our DFT code, at the one k-point (¼, ¼, ¼) and at the film's own fixed lattice. r²SCAN found the structures, with the middle of a smooth cutoff at 330 eV in the searches and then at 540 eV. HSE06, DD-PBE0 and HISS are single points at those structures, at 510 eV. DD-PBE0 has 1/ε∞ = 0.274 of exact exchange, by the film's calculated ε∞, and HISS is a double range-separated hybrid. An even number of electrons was relaxed without spin, and then tested for a lower magnetic state in r²SCAN, but in the hybrids only at saddles with a narrow gap. \"HSE06, relaxed\" is no single point, but has each structure converged again in HSE06. At each charge DFT relaxed starting structures about the site, and for a full shell that stayed there a learned potential proposed more. The lowest form at the site was taken, which needn't be the lowest in the cell. Where hops were searched, it then settled, step by step, into any lower minimum that it reaches with its electrons kept, either over less than 0.2 eV or, if that minimum is no hop away, by a way no higher than its lowest hop. Values are for the settled form unless they say otherwise. A vacancy lies at that O site of the perfect film which is left over when all O are matched to those by the least movement, so it can move while trapped electrons stay on some of the same metals. An ionised one often settles at another site, and its main level then includes that move. Annealing, which wasn't done, would let an ionised one find lower sites and the glass close up further about it, and so raise its levels. Where no other start held two electrons, some moved metals or an O by 1 to 3 Å to make room for them, and how fast such a form arises is unknown. A formation energy has the Fermi level at the conduction edge, counts O from ½O₂ and H from ½H₂ at rest, and has Kumagai and Oba's correction for a charge's images. A level (q/q′) is the Fermi level at which those charges tie. Levels are counted from the same method's conduction edge in the perfect cell, with its atoms at rest, so a negative one is in the gap and a positive one in the band. That edge is at Γ, from a 2×2×2 mesh. Electrons that spread over more than a quarter of the atoms are the band's, and give no value. Atoms' shares and charges, lengths and harmonic wavenumbers are r²SCAN's. A free energy adds the ideal gas and three modes for each atom that comes or goes, and no other change in the film's vibrations or edges. To see whether the glass itself had relaxed, each full shell's form was undone, with any missing O put back in the best of up to 25 holes. A form one hop away wasn't, and may include such a gain. It's the end of one of the lowest few hops, and others may end lower. A metal counts as bonded to O and to H within 2.65 and 2.45 Å for In and 2.15 and 1.95 Å for Si. A bond to O is broken or made if it passes that by 0.15 Å on both sides. Coordinates are in Å from the O, the vacant site, the H or the middle of two H.", "film's_making": "The film is modelled by 6 cubic and periodic cells of 155 atoms, with no surface and no hydrogen of their own. They're fully oxidised (In at +3, Si at +4), so no cation dopes them, and they have no carriers. A learned potential cooled each from a melt, at 30 K/ps from 1,900 to 700 K, at no pressure. Its cations began mixed at random, and cells so small can't show whether they would separate. r²SCAN relaxed the cells to zero pressure, though a cube keeps a shear stress, mostly of 1 to 2 GPa, and aged them: it put a vacancy (neutral, and +2) or a proton at each O, or a hydride beside each metal atom, relaxed, undid that and relaxed again, and kept forms that were over 0.04 eV lower with no O–O or metal–metal bond. A wider search can still find lower ones. A sputtered or ALD film isn't made so, and its structure may differ.", "known_errors": "A random sample of defects was repeated, across some tens of amorphous oxides of In or Sn with various other cations. At the same structures, 34 r²SCAN levels differed in VASP by 0.03 eV, and 70 formation energies by 0.05 (root mean squares; 2 and 4% of the gap). From each method's conduction edge, 136 levels lay on average 0.53 eV higher in r²SCAN than in the RPA with G₀W₀'s edge, and 0.38 higher in HSE06 (20 and 14% of G₀W₀'s gap). DD-PBE0's and HISS's differed from the RPA's by 2 and 4% of it (root mean squares), though their gaps are 19 and 23% wider. None of those was a one-electron level, or that of a hydroxyl's own search. The following tests are of the same methods in amorphous In–Ga–Zn oxides, and not in this film. At 34 sites r²SCAN's search was repeated with twice the effort and another seed. Of their 60 forms, 49 kept their energy within 0.05 eV. Seven came out lower, by up to 0.4 eV (about 30% of r²SCAN's gap), and four higher, by up to 0.75. Forms in five compositions were relaxed again in cells eight times as large, in r²SCAN at the lower cutoff and with no new search. Some bare vacancies then gave their electrons to the band, and fell by 0.4 to 1.5 eV (30% of r²SCAN's gap or more), so the small cell can hold forms that a film wouldn't. They were all three neutral ones whose filled level lay within 0.3 eV of the conduction edge, three of 13 from there to 0.7, and seven of nine at +1 within 0.6, but none of 13 deeper forms. With electrons kept at the defect, 39 levels moved by 0.05 eV (root mean square; 4% of that gap), and 81 formation energies by 0.06, but 20 others, in which more than five atoms move over 0.5 Å, by 0.18 (15%). Where the ionised vacancy barely stays at its site, how far it settles depends on the search. ", "lab_check": "Nothing that this method gives for defects in this film has been checked against measurements. Against six measured amorphous oxides with Sn or Mg, HSE06's gaps were on average 31% too narrow, and HISS's and DD-PBE0's 12 and 15% off (root mean squares). What follows is of the same method in oxides of In, Ga and Zn alone. We found no measured thermodynamic level or formation energy of this defect in an amorphous film, so those and their trends with composition are unchecked. In crystalline ZnO, each method makes the vacancy deep, with no stable +1 charge, as is observed. Its filled level's depth there was 32% (1.0 eV) less than its absorption peak's energy in HSE06, which misses our bar of 0.8 eV, and 9 to 11% less in DD-PBE0 and HISS. With no bar set, 53 neutral vacancies' filled levels in amorphous InGaZnO₄ were compared with the mean optical depths of states in two sorts of transistor, which were put down to vacancies only by comparison with DFT. On average HSE06's were 17 and 31% too shallow, DD-PBE0's 36 and 13% too deep, and HISS's within 15%. HSE06's gap of amorphous InGaZnO₄ is 21% under measured ones, and DD-PBE0's and HISS's are 8 to 9% over.", "cell": {"atoms": "In50 Si10 O95", "side_Å": 12.62, "film's_density_g/cm³": 6.14}, "site": "cell 6, site 103 (In3), an O that was chosen at random, apart from its cell's others", "that_O_in_the_perfect_film": {"its_metals_(and_how_many_O_each_has)": "In at 2.01 Å (5 O), In at 2.09 Å (6 O), In at 2.10 Å (6 O)", "Bader_charge_e": -1.25, "electron's_potential_energy_over_the_mean_at_O_eV": 0.29, "atoms_within_3.5_Å_xyz": "O 0.00 0.00 0.00; In -1.68 1.06 0.34; In 1.58 -0.08 1.36; In -0.17 -1.23 -1.70; O 2.05 -0.72 -1.75; O -0.51 -2.87 -0.04; O 0.38 -1.40 2.56; O 0.99 2.13 1.92; O -0.94 2.61 -1.28; O -2.82 -0.76 0.95; O -2.39 -1.26 -1.73; O 3.00 1.22 0.59; O -0.09 0.00 -3.49"}, "cell's_gap_eV": {"r²SCAN": 1.28, "HSE06": 2.3, "DD-PBE0": 3.24, "HISS": 3.28, "HSE06, relaxed": 2.37}, "calculated_static_permittivity_in_the_correction": 13.7, "charges": [{"charge": "+2", "starting_structures": "28", "film's_change": {"furthest_move": "In by 2.22 Å", "move_over_0.5_Å": "5 In, 11 O and 1 Si", "bonds_broken": "15 In–O", "bonds_made": "10 In–O"}, "atoms_within_3.5_Å_xyz": "O 0.09 1.39 0.98; In 1.59 -0.07 1.31; In -1.93 1.16 0.18; In -0.31 -1.13 -1.93; O -0.43 -2.40 -0.11; O -0.82 1.76 -1.58; O 1.78 -0.67 -1.65; O 0.38 -1.28 2.50; O -2.39 -1.06 -1.59; O -2.96 -0.56 0.99; In 0.21 3.28 -0.49; O 3.12 1.19 0.59", "formation_energy_eV": {"r²SCAN": 1.76, "HSE06": 1.95, "DD-PBE0": 2.8, "HISS": 3.08}, "of_which_the_images'_correction_in_r²SCAN_eV": 0.23}, {"charge": "+1", "starting_structures": "4, of which 1 gave electrons to the conduction band", "trapped_electrons": {"of_the_highest_filled_level": "In with 5 O has 16% (and gains 0.31 e), In with 5 O has 15% (and gains 0.22 e)", "closest_of_those_metals": "In–In at 3.18 Å, against 3.41 in the perfect film"}, "film's_change": {"furthest_move": "O by 1.01 Å", "move_over_0.5_Å": "4 O", "bonds_broken": "3 In–O", "bonds_made": "2 In–O"}, "trapped_electrons'_Kohn–Sham_level_eV": {"r²SCAN": -0.36, "HSE06": -0.75, "DD-PBE0": -1.54, "HISS": -1.19, "HSE06, relaxed": -0.84}, "formation_energy_eV": {"r²SCAN": 3.15, "HSE06": 3.13, "DD-PBE0": 3.59, "HISS": 3.93, "HSE06, relaxed": 3.16}, "of_which_the_images'_correction_in_r²SCAN_eV": 0.11}, {"charge": "0", "starting_structures": "28", "trapped_electrons": {"of_the_highest_filled_level": "In with 5 O has 17% (and gains 0.54 e), In with 5 O has 17% (and gains 0.44 e)", "closest_of_those_metals": "In–In at 2.88 Å, against 3.41 in the perfect film"}, "film's_change": {"furthest_move": "O by 0.99 Å", "move_over_0.5_Å": "4 O", "bonds_broken": "3 In–O", "bonds_made": "3 In–O"}, "atoms_within_3.5_Å_xyz": "In -1.40 0.91 0.21; In -0.28 -0.97 -1.66; O 0.48 1.71 1.42; In 1.70 -0.12 1.55; O 2.01 -0.62 -1.67; O -0.48 -2.70 0.07; O -0.84 2.39 -1.36; O 0.33 -1.34 2.52; O -2.77 -0.80 0.98; O 3.01 1.19 0.67; O -2.55 -1.38 -1.78", "trapped_electrons'_Kohn–Sham_level_eV": {"r²SCAN": -0.27, "HSE06": -0.69, "DD-PBE0": -1.48, "HISS": -1.07, "HSE06, relaxed": -0.88}, "formation_energy_eV": {"r²SCAN": 3.13, "HSE06": 2.89, "DD-PBE0": 2.96, "HISS": 3.35, "HSE06, relaxed": 2.87}, "a_lower_form_one_hop_away": {"hop": "the vacancy moves", "barrier_in_r²SCAN_eV": 0.63, "formation_energy_eV": {"r²SCAN": 2.16, "HSE06": 1.88, "DD-PBE0": 1.91, "HISS": 2.19, "HSE06, relaxed": 1.86}}}], "level_(+2/0)_from_the_conduction_edge_eV": {"r²SCAN": 0.68, "HSE06": 0.47, "DD-PBE0": 0.08, "HISS": 0.13}, "that_level_with_the_lower_forms_one_hop_away_eV": {"r²SCAN": 0.2, "HSE06": -0.04, "DD-PBE0": -0.45, "HISS": -0.45}, "stable_charge_at_the_conduction_edge,_before_any_hop": {"r²SCAN": "+2", "HSE06": "+2", "DD-PBE0": "+2", "HISS": "+2"}, "those_methods_agree_on_it": true, "levels_with_every_charge_at_the_chosen_site_eV": {"(+2/+1)": {"r²SCAN": 1.39, "HSE06": 1.18, "DD-PBE0": 0.79, "HISS": 0.85}, "(+1/0)": {"r²SCAN": -0.02, "HSE06": -0.24, "DD-PBE0": -0.63, "HISS": -0.58, "HSE06, relaxed": -0.29}}, "correlation_energy_U_there,_the_second_electron's_level_less_the_first's_eV": {"r²SCAN": -1.41, "HSE06": -1.42, "DD-PBE0": -1.42, "HISS": -1.43}, "repeats": [{"method": "r²SCAN in VASP 6.6.1, with its usual PAW potentials (In_d, Si, O and H), at 600 eV and at the same k-point and structures. Where a filled level lies within 0.5 eV of the conduction edge, the lower of a singlet and a triplet is taken. A charged cell's PBEsol start warns of BRMIX, as it begins from neutral atoms. The gases, the alignment, the gap and the edge are VASP's own, the last two from a run at Γ alone.", "cell's_gap_eV": 1.27, "formation_energy_by_charge_eV": {"+2": 1.78, "0": 3.18}, "level_(+2/0)_from_the_conduction_edge_eV": 0.7}], "notes": ["At charge +2, relaxing in HSE06 led to another structure, with a move of 0.5 Å, so that has no value.", "At charge +1, in r²SCAN, the highest filled level lies over the conduction edge or within 0.6 eV of it, so in a larger cell the band may take its electrons.", "At charge 0, in r²SCAN, the highest filled level lies over the conduction edge or within 0.3 eV of it, so in a larger cell the band may take its electrons.", "In HSE06, DD-PBE0 and HISS, the other charge is the stable one after that hop."], "note_on_the_runs": "A run of rough relaxations has up to four, with the time of all and the steps of the longest.", "run_times": ["rough r²SCAN relaxations of a search, in our DFT code, 41 runs (154 to 155 atoms): 65 to 2,147 s each on 4 vCPUs (AMD EPYC, Intel Xeon).", "relaxations with a learned potential, and not DFT, 2 runs (154 atoms): 7 s each on one shared H100.", "r²SCAN relaxation and single point, in our DFT code, 5 runs (154 to 155 atoms): 136 to 515 s each on 8 vCPUs (AMD EPYC, Intel Xeon).", "single points in HSE06, DD-PBE0, HISS, with the search for lower states, in our DFT code, 4 runs (154 to 155 atoms): 40 to 110 s each on one H100.", "HSE06 relaxation and single point, in our DFT code, 4 runs (154 to 155 atoms): 21 to 60 s each on one H100.", "the molecule O₂ in each method, in our DFT code (2 atoms): 195 s on 8 vCPUs (AMD EPYC).", "r²SCAN force constants by finite differences, in our DFT code (155 atoms): 520 s on 8 vCPUs (Intel Xeon).", "single points in r²SCAN, HSE06, DD-PBE0, HISS, with the search for lower states, in our DFT code (155 atoms): 106 s on one H100.", "single points in HSE06, with the search for lower states, in our DFT code (155 atoms): 36 s on one H100."]}